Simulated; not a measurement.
{"formula": "Rb2KHoF6", "space_group": "Fm-3m", "property": "Seebeck coefficient against doping and temperature", "of": {"carriers": "electrons"}, "method": {"name": "Boltzmann equation at a constant relaxation time, on r²SCAN's bands with spin–orbit coupling", "program": "VASP 6.6.1 and BoltzTraP2 26.3.1", "known_error": "In our only tests with gaps over 1 eV in r²SCAN, on three oxides and TiCoSb, whose gaps reach 2.2 eV, it fell short of all 14 measured coefficients, typically by a third."}, "notes": ["The bands are VASP's, with its own PAW files, since our DFT code can't give spin–orbit coupling with the PAW files that we made to hold 4f in the core. So their gap without the coupling can differ from the ground state's.", "BoltzTraP2 interpolated the bands from 39 k-points that symmetry leaves distinct, and misses further points near the edges by about 2 meV.", "Each mass is that of one parabolic band with as many electrons and the same conductivity or Seebeck coefficient.", "While one sign of carrier conducts, the coefficient depends on how the relaxation time changes with energy, and not on its length. The second set of values has scattering in proportion to the density of states, which in doped crystals missed measurements by more, nearly always falling short, and sometimes had the wrong sign.", "The highest power factor is sought among the dopings of 10¹⁷ to 10²¹ per cm³ that give the coefficient the carriers' own sign, and leave the Fermi level within 0.5 eV of the gap.", "Doping only moves the Fermi level in the static crystal's bands, which is crude at 10²¹ per cm³. Phonon drag and polarons are left out, and whether the crystal can be so doped or so heated isn't calculated.", "The remaining notes are on the crystal's structure and ground state.", "Ho is calculated as trivalent, with its 4f electrons held in the core, so their moment and levels are left out. Its PAW file is pslibrary's, regenerated with an added f projector that was set by agreement with VASP.", "The gap in r²SCAN is usually too narrow, but the 4f levels that are left out, above all Pr's and Tb's, can really lie inside a wide gap, and make the real one narrower still."], "caution": "Some of these results are doubtful; see the notes after them.", "values": {"net_doping_per_cm3": [1e+18, 1e+19, 1e+20, 1e+21], "seebeck_coefficient_microvolt_per_K": {"300 K": [-412, -221, -72, null], "600 K": [-502, -306, -130, null], "900 K": [-555, -358, -172, null]}, "seebeck_coefficient_with_scattering_by_density_of_states_microvolt_per_K": {"300 K": [-364, -178, -49, null], "600 K": [-455, -261, -95, null], "900 K": [-507, -311, -132, null]}, "conductivity_over_relaxation_time_1e18_per_ohm_m_s": {"300 K": [0.052, 0.52, 5.1, null], "600 K": [0.052, 0.51, 5.1, null], "900 K": [0.051, 0.51, 5.0, null]}, "fermi_level_above_the_conduction_band_bottom_eV": {"300 K": [-0.06, 0.01, 0.14, null], "600 K": [-0.17, -0.05, 0.13, null], "900 K": [-0.31, -0.12, 0.1, null]}, "conductivity_mass_in_electron_masses": {"300 K": [0.54, 0.54, 0.55, null], "600 K": [0.55, 0.55, 0.56, null], "900 K": [0.56, 0.56, 0.57, null]}, "seebeck_mass_in_electron_masses": {"300 K": [0.53, 0.53, 0.54, null], "600 K": [0.53, 0.54, 0.54, null], "900 K": [0.54, 0.54, 0.54, null]}, "highest_power_factor_over_relaxation_time_1e10_W_per_m_K2_s": {"300 K": 3.1, "600 K": 8.5, "900 K": 15}, "doping_at_that_power_factor_per_cm3": {"300 K": 4e+19, "600 K": 1e+20, "900 K": 2e+20}, "seebeck_coefficient_at_that_power_factor_microvolt_per_K": {"300 K": -129, "600 K": -132, "900 K": -135}, "gap_of_these_bands_eV": 6.97}, "structure": {"cell": {"a": 9.293}, "sites": [["Rb", "8c", 0.25, 0.25, 0.25], ["K", "4a", 0, 0, 0], ["Ho", "4b", 0.5, 0.5, 0.5], ["F", "24e", 0.2694, 0, 0]], "relaxed_in": "r²SCAN", "starting_structure": "a calculated one from the Open Quantum Materials Database"}, "ground_state": {"method": "r²SCAN", "program": "our DFT code", "energy_above_hull_meV_per_atom": 29, "magnetic_order_without_4f_moments": "none"}, "notes_on_the_results": {"notes": ["The bands have a gap of 6.97 eV, against a gap of 7.02 eV without spin–orbit coupling. The 4f electrons of Ho are held in the core. That leaves out their moments, which would scatter the carriers, and their levels, which may lie in the gap and trap them.", "Within 0.3 eV of their bottom, the conduction bands have minima at Γ (one valley).", "A null Seebeck coefficient at one doping is where the Fermi level would lie over 0.5 eV beyond the gap, which wasn't calculated.", "The remaining notes are on the crystal's structure and ground state.", "The crystal lies 29 meV per atom above another structure of this formula, one built by analogy with a form of Rb₂KYF₆, in space group P2_1/c."]}, "run_times": {"this_property": ["VASP, r²SCAN single point, 2 runs (10 atoms): 42 s (3×3×3 k-mesh, light settings) and 2.3 min (5×5×5 k-mesh) on 4 vCPUs (AMD EPYC).", "VASP, r²SCAN single point with band energies (10 atoms, 4×4×4 k-mesh, bands at 34 k-points): 3.9 min on 4 vCPUs (AMD EPYC).", "VASP, r²SCAN+SOC single point with band energies, 3 runs (10 atoms, 4×4×4 k-mesh): from 4.8 min (bands at 16 k-points) to 8.5 min (bands at 48 k-points) on 16 vCPUs (AMD EPYC), summing to 18 min.", "BoltzTraP2, band interpolation and Boltzmann transport (10 atoms, 16 bands, 39 irreducible k-points): 7 s on 4 vCPUs (AMD EPYC).", "BoltzTraP2, band interpolation and search for valleys (10 atoms, 16 bands, 39 irreducible k-points): 3 s on 4 vCPUs (AMD EPYC).", "Together these used 5.3 vCPU-hours."]}}